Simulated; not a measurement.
{"formula": "MgIrGa", "space_group": "I4mm", "property": "plasma frequency and Fermi velocity", "method": {"name": "r²SCAN", "program": "The DFT code and BoltzTraP2 26.3.1", "known_error": "In our tests on 28 metals, its plasma frequencies missed the measured ones by 13% in the median and were mostly too high, most of all in the magnets Fe and FeSn, at 1.7 and 2.6 times the measured."}, "notes": ["BoltzTraP2 interpolated the bands from 957 irreducible k-points. The sums over the Fermi surface are at 300 K, without spin–orbit coupling. The plasma frequency is Drude's, unscreened. All electrons are taken to have one mean free path λ, which isn't calculated. Correlations that make electrons heavier are left out."], "structure": {"cell": {"a": 3.162, "c": 9.08}, "sites": [["Mg", "2a", 0, 0, 0], ["Ir", "2a", 0, 0, 0.3264], ["Ga", "2a", 0, 0, 0.6843]], "relaxed_in": "r²SCAN", "starting_structure": "a calculated one from the Alexandria database"}, "values": {"plasma_frequency_eV": 3.15, "rms_fermi_velocity_1e5_m_per_s": 4.12, "resistivity_times_mean_free_path_1e-16_ohm_m2": 25.7, "lowest_plasma_frequency_eV": 2.83, "highest_plasma_frequency_eV": 3.69, "resistivity_times_mean_free_path_along_best_axis_1e-16_ohm_m2": 24.2, "resistivity_times_mean_free_path_along_worst_axis_1e-16_ohm_m2": 26.5}, "ground_state": {"method": "r²SCAN", "program": "dft", "energy_above_hull_meV_per_atom": 89, "magnetic_order": "none"}, "notes_on_the_results": {"notes": ["The plasma frequency is 2.83 eV in the ab plane and 3.69 along c, with a root mean square of 3.15. On their own k-mesh, these sums have 0.34 states per eV and atom at the Fermi level.", "The resistivity times λ is 26.5 × 10⁻¹⁶ Ω m² in the ab plane and 24.2 along c, with a harmonic mean of 25.7.", "The remaining notes are on the crystal's structure and ground state.", "Another structure of this formula, one from Alexandria in space group I2_12_12_1, lies 59 meV per atom below the crystal."]}, "run_times": {"this_property": ["r²SCAN single point with band energies, 5 runs (3 atoms, 972 k-points): from 10 s (bands at 161 k-points) to 15 s (bands at 957 k-points) on 4 vCPUs (AMD EPYC), summing to 61 s.", "BoltzTraP2, band interpolation and Boltzmann transport, 3 runs (3 atoms, 2 bands): from 8 s (161 irreducible k-points) to 14 s (957 irreducible k-points) on 4 vCPUs (AMD EPYC), summing to 30 s.", "Together these used 6.1 vCPU-minutes."]}}